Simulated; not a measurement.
{"formula": "Sr2YTaO6", "space_group": "P2_1/c", "property": "the electronic and static permittivities, Born charges and optical vibrations at Γ", "method": {"name": "the dielectric response, starting from the crystal as relaxed in HSEsol", "program": "our DFT code", "run_in": "HSEsol", "by_quantity": ["birefringence: HSEsol, of the electrons alone, at long wavelengths; in size", "refractive index: HSEsol, of the electrons alone, at long wavelengths"], "in_general": "Perturbation theory gives the electronic permittivity and, except in most magnets, the Born charges. Where it can't take the ground state's functional, another stands in. Harmonic vibrations give the ions' part. Against measurements, r²SCAN's electronic permittivity was typically 5% off (HSE06's 2%), at worst 31% high or 66% low, and the top frequency 3%. Across 120 crystals, r²SCAN's static permittivity was typically 4% off below 20, and 21% above. Our DFT code gives the electrons' response and force constants. A repeat uses VASP. Our own scripts take slopes where runs give only forces or Berry phases, impose symmetry and sum rules, find the modes, and apply Gonze and Lee's formulas.", "caveats": ["Our DFT code calculated the response to a field and the vibrations at Γ by perturbation theory in HSEsol, for the relaxed crystal. The force constants come from a coarser k-mesh than usual, and are corrected by the change that r²SCAN shows between the two. The field's k-mesh was a little too coarse. So the response is corrected by two thirds of the change that r²SCAN shows from that mesh to a converged one, since HSE06's electronic permittivity changed by about that share in our tests.", "Those differ slightly, which adds to the error of any difference between the runs, and can by itself fail a check."]}, "structure": {"cell": {"a": 5.75, "b": 5.835, "c": 9.973, "beta": 125.01}, "sites": [["Sr", "4e", 0.2584, 0.0377, 0.7495], ["Y", "2a", 0, 0, 0], ["Ta", "2d", 0.5, 0, 0.5], ["O", "4e", 0.183, 0.0253, 0.2654], ["O", "4e", 0.2675, 0.6969, 0.0417], ["O", "4e", 0.3518, 0.2254, 0.046]], "relaxed_in": "HSEsol", "starting_structure": "a measured one from the Crystallography Open Database"}, "values": {"electronic_permittivity": 3.88, "static_permittivity": 24.9, "refractive_index": 1.97, "birefringence": 0.01, "lowest_optical_vibration_at_Γ_in_cm⁻¹": 88, "highest_vibration_at_Γ_without_the_longitudinal_shift_in_cm⁻¹": 824, "highest_vibration_at_Γ_with_the_longitudinal_shift_in_cm⁻¹": 824}, "notes_on_the_results": {"notes": ["Our DFT code calculated the response to a field and the vibrations at Γ by perturbation theory in HSEsol, for the relaxed crystal. The force constants come from a coarser k-mesh than usual, and are corrected by the change that r²SCAN shows between the two. The field's k-mesh was a little too coarse. So the response is corrected by two thirds of the change that r²SCAN shows from that mesh to a converged one, since HSE06's electronic permittivity changed by about that share in our tests. Uncorrected, its mean is 3.83.", "Electronic permittivity ε∞, with the ions held: 3.89 along b, and from 3.86 to 3.90 in the plane of a and c, with a mean of 3.88. Well below the gap and above the vibrations, the mean gives a refractive index of 1.970, and the birefringence is 0.010.", "Born charges in e, as means over directions: Sr +2.47, Y +4.36, Ta +6.55, O1 −2.65 (principal values −4.25, −1.96 and −1.73), O2 −2.64 (principal values −4.24, −1.90 and −1.78), O3 −2.64 (principal values −4.27, −1.87 and −1.79).", "Static permittivity, with the ions free and the cell held: 24.2 along b, and from 23.0 to 27.6 in the plane of a and c, with a mean of 24.9. Of the 21.0 that the ions add to the mean, 2.42 comes from the vibration at 211 cm⁻¹ (kinetic energy 49% Y, 37% O and 11% Ta), 2.01 from that at 208 cm⁻¹ (42% Y, 41% O and 11% Ta) and 1.86 from that at 271 cm⁻¹ (57% O, 28% Ta and 12% Y). The lowest vibration that adds 0.1 or more is at 96 cm⁻¹ (59% Sr and 34% Ta), and adds 0.30. The polar vibrations' mean frequency, weighted by what each adds and taken over inverse squares, is 172 cm⁻¹.", "Optical vibrations at Γ, without the longitudinal shift, run from 88 to 824 cm⁻¹, and number 57. The lowest one's kinetic energy is 41% Ta, 36% Sr and 16% O, and the highest one's 100% O. With the field that a long polar wave brings, the polar vibrations reach 721 cm⁻¹ at most, so the highest frequency is still the 824 of one that isn't polar."]}, "run_times": {"this_calculation": ["Our DFT code, HSEsol DFPT Γ-point phonons with their ground state (20 atoms, 18 k-points): 24 min on 16 vCPUs (AMD EPYC).", "Our DFT code, r²SCAN DFPT Γ-point phonons with their ground state, 2 runs (20 atoms): 17 s (18 k-points) and 50 s (36 k-points) on 16 vCPUs (AMD EPYC).", "Our DFT code, HSEsol single point (20 atoms, 8 k-points): 24 s on 16 vCPUs (Intel Xeon).", "Our DFT code, HSEsol DFPT permittivity and Born charges with their ground state (20 atoms, 8 k-points): 4.9 min on 16 vCPUs (AMD EPYC).", "Our DFT code, r²SCAN DFPT permittivity and Born charges with their ground state (20 atoms, 8 k-points): 1.9 min on 4 vCPUs (Intel Xeon).", "Our DFT code, r²SCAN DFPT permittivity and Born charges with their ground state (20 atoms, 36 k-points, further k-points of its own for the field's response): 17 s on 16 vCPUs (AMD EPYC).", "Together these used 8.3 vCPU-hours."]}}